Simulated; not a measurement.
{"formula": "Ho2SbO2", "space_group": "I4/mmm", "property": "Mössbauer parameters", "of": {"nucleus": "121Sb"}, "method": {"name": "r²SCAN", "program": "our DFT code", "known_error": "In our tests its isomer shifts missed 16 measured ones by 0.5 mm/s on average, and its quadrupole couplings missed 83 measured ones of various elements, three of them Sb's, by 10% in the median."}, "notes": ["The parameters are for atoms at rest. Velocities are for the γ ray of 37.13 keV. The coupling is eQVzz, for the ground level's tabulated quadrupole moment Q of −543 mb (Stone, IAEA, INDC(NDS)-0833, 2021).", "The isomer shift is against InSb, from the density at the nucleus by a straight line that is fitted to the measured shifts of 16 sites. In our tests that line put InSb itself at +0.47 mm/s, and not at zero. How well it ranks similar crystals hasn't been tested. Any hyperfine field from the 4f moments of Ho is left out.", "Spin–orbit coupling is left out, which can move the gradients at and beside Sb. In our tests it moved some heavy elements' by next to nothing, and Bi's in Bi₂Se₃ by over half.", "The remaining notes are on the crystal's structure and ground state.", "Ho is calculated as trivalent, with its 4f electrons held in the core, so their moment and levels are left out. Its PAW file is pslibrary's, regenerated with an added f projector that was set by agreement with VASP.", "The ground state's values with spin–orbit coupling are our DFT code's without it, plus the changes that VASP finds in r²SCAN, since our DFT code can't add it with our PAW files that hold 4f electrons in the core."], "values": {"sites": {"Sb": {"isomer_shift_mm_per_s": -0.48, "quadrupole_coupling_mm_per_s": 16.42, "Vzz_1e21_V_per_m2": -37.4, "asymmetry": 0, "Vzz_axis": "along c"}}}, "structure": {"cell": {"a": 3.81, "c": 13.201}, "sites": [["Ho", "4e", 0, 0, 0.3337], ["Sb", "2a", 0, 0, 0], ["O", "4d", 0, 0.5, 0.25]], "relaxed_in": "r²SCAN", "starting_structure": "a calculated one from the Materials Project"}, "ground_state": {"method": "r²SCAN", "program": "our DFT code", "energy_above_hull_meV_per_atom": 0, "magnetic_order_without_4f_moments": "none"}, "notes_on_the_results": {"notes": ["By Löwdin's projections, Sb's valence shell holds 1.69 s and 3.82 p electrons, of which the p orbital along the axis of Vzz holds 1.49 electrons, and the two across it 1.17 each on average. These counts move charge from anions to cations, so they compare only between sites with like neighbours, and to about 0.03 electron. In our tests such counts followed large changes of a gradient, but not always those of about 10%. In a few test crystals an s electron was worth about −19 mm/s of shift, and a p electron +1."]}, "run_times": {"this_property": ["Our DFT code, r²SCAN single point with electric field gradients, 2 runs (5 atoms): 13 s (1,944 k-points) and 23 s (3,969 k-points) on 4 vCPUs (AMD EPYC).", "Our DFT code, r²SCAN single point (5 atoms, 972 k-points): 12 s on 4 vCPUs (AMD EPYC).", "Together these used 3.2 vCPU-minutes."]}}